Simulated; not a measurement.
{"material": "Nb(110) on Si₂N₂O(110) (sinoite structure)", "family": "metal films on ceramics with which they would react", "design": {"metal": "Nb(110)", "substrate": "Si2N2O(110)"}, "interface": "Nb(110) on Si₂N₂O(110) (sinoite structure)", "metal_structure": "bcc", "model": "A clean film on a clean face, at 0 K. It is strained to a common cell with at least six of its atoms to a layer, and never to a smaller one or a multiple of that, even where the two lattices match, so it usually meets the face at many different sites. The work of adhesion is the work to part them, or twice the metal's surface energy if that is less. The contact angle follows from it by the Young–Dupré equation.", "method": "r²SCAN+rVV10 with PAW at 450 eV, in the DFT code. The learned potential PET-MAD searched for the face's reconstruction and the film's placing, and DFT relaxed the lowest that it found, with the ceramic's lower half held and the film's outer layers rigid. There is no dipole correction. Each material's crystal and surface energy, and an insulator's band edges, were calculated once beforehand, and aren't among this design's timed runs.", "check_against_measurements": {"summary": "This method failed its check. On 45 pairs that would react, changes in the work of adhesion were 1.3 J/m² from those of liquid drops, mostly read at second hand, where 0.45 was allowed and predicting none gives 0.94. Under half of the large changes had the right sign. The drops' works were divided by 0.78, for temperature. A real drop lies on the products of its reaction, while this film lies on the unreacted crystal. The angle was not scored, and the height and any barrier are unchecked.", "properties": {}}, "work_of_adhesion_J_per_m2": 2.66, "work_to_part_J_per_m2": 2.66, "work_to_part_before_sides_relax_J_per_m2": 3.67, "work_to_part_by_PET_MAD_J_per_m2": 2.21, "given_back_as_sides_relax_J_per_m2": {"film": 0.14, "ceramic": 0.87}, "contact_angle_degrees": 86, "metal_surface_energy_J_per_m2": 2.48, "ceramic_surface_energy_mean_of_both_faces_J_per_m2": 2.17, "first_layer_above_highest_ceramic_atom_angstrom": 1.78, "first_layer_to_nearest_ceramic_atom": {"Nb–N": {"least_angstrom": 2.16, "mean_angstrom": 2.72, "film_atoms": 10, "film_atoms_near_the_least": 5, "near_means_within_angstrom": 0.35}, "Nb–Si": {"least_angstrom": 2.5, "mean_angstrom": 2.76, "film_atoms": 10, "film_atoms_near_the_least": 8, "near_means_within_angstrom": 0.35}, "Nb–O": {"least_angstrom": 2.56, "mean_angstrom": 3.33, "film_atoms": 10, "film_atoms_near_the_least": 4, "near_means_within_angstrom": 0.35}}, "in_the_top_angstrom_of_a_cell_of_the_bare_face": "1 N, 1 Si and 1 O", "area_angstrom2": 75.8, "film_principal_strains": [0.0186, -0.0315], "angle_as_laid_between_film_shortest_in_plane_bond_and_face_shortest_repeat_degrees": 0.0, "k_mesh": [4, 3, 1], "electron_barrier_with_HSE06_edges_eV": 3.39, "ceramic_HSE06_gap_on_its_mesh_eV": 6.68, "barrier_range_over_the_middle_atoms_eV": 0.41, "barrier_definition": "The bulk's HSE06 conduction edge, lined up on the electrostatic potential at the slab's middle atoms, less the slab's r²SCAN+rVV10 Fermi level. The range is the span of those atoms' line-ups. That span is between single sites of a thin, relaxed slab, and isn't the mean's error. In 173 test designs the innermost atoms alone moved the mean by at most about 0.25 eV.", "bulk_HSE06_and_r2SCAN_edges_seconds_on_16_CPUs": 11, "crystals": ["Si₂N₂O is indexed in Cmc21, with a = 8.867 Å, b = 5.481 Å, c = 4.845 Å, as DFT relaxed it. It started from the Crystallography Open Database's entry 2000185, which PET-MAD relaxed first."], "structure_relaxed_by_PET_MAD": {"cell_angstrom": [[4.845, 5.212, 0.0], [-9.69, 5.212, 0.0], [0.0, 0.0, 27.801]], "elements": ["N", "N", "N", "Si", "Si", "Si", "O", "O", "O", "N", "N", "N", "Si", "Si", "Si", "Si", "Si", "Si", "N", "N", "N", "O", "O", "O", "Si", "Si", "Si", "N", "N", "N", "N", "N", "N", "Si", "Si", "Si", "O", "O", "O", "N", "N", "N", "Si", "Si", "Si", "Si", "Si", "Si", "N", "N", "N", "O", "O", "O", "Si", "Si", "Si", "N", "N", "N", "Nb", "Nb", "Nb", "Nb", "Nb", "Nb", "Nb", "Nb", "Nb", "Nb", "Nb", "Nb", "Nb", "Nb", "Nb", "Nb", "Nb", "Nb", "Nb", "Nb", "Nb", "Nb", "Nb", "Nb", "Nb", "Nb", "Nb", "Nb", "Nb", "Nb", "Nb", "Nb", "Nb", "Nb", "Nb", "Nb", "Nb", "Nb", "Nb", "Nb"], "positions_angstrom": [[-4.111, 8.707, 5.5], [0.734, 3.495, 5.5], [-4.111, 3.495, 5.5], [-2.609, 9.068, 5.913], [2.236, 3.856, 5.913], [-2.609, 3.856, 5.913], [-2.027, 5.338, 6.029], [-6.872, 5.338, 6.029], [2.818, 5.338, 6.029], [-1.66, 7.904, 6.653], [-6.505, 7.904, 6.653], [-1.66, 2.692, 6.653], [-4.81, 2.925, 6.9], [-4.81, 8.137, 6.9], [0.035, 2.925, 6.9], [-2.415, 6.454, 7.186], [-7.26, 6.454, 7.186], [2.43, 6.454, 7.186], [-4.095, 6.64, 7.472], [0.75, 1.427, 7.472], [0.75, 6.64, 7.472], [-4.623, 9.217, 8.137], [0.222, 4.005, 8.137], [-4.623, 4.005, 8.137], [-0.002, 5.551, 8.589], [-4.847, 5.551, 8.589], [-0.002, 0.339, 8.589], [-1.678, 5.931, 8.65], [-6.523, 5.931, 8.65], [3.167, 5.931, 8.65], [-4.115, 5.72, 10.157], [-8.94, 5.728, 10.15], [0.749, 5.835, 10.11], [-2.444, 6.126, 10.193], [-7.257, 6.076, 10.19], [2.433, 6.162, 10.194], [-2.262, 7.663, 10.688], [-6.974, 7.626, 10.579], [-2.121, 2.431, 10.815], [-6.53, 4.995, 11.354], [3.163, 5.026, 11.283], [-1.668, 5.08, 11.348], [0.023, 5.27, 11.546], [-4.848, 5.244, 11.641], [-4.858, 10.453, 11.605], [-2.462, 8.735, 11.902], [2.399, 3.535, 11.7], [-2.336, 3.59, 11.942], [-4.14, 9.027, 12.239], [0.709, 3.753, 11.896], [-4.02, 3.843, 12.266], [-4.6, 6.399, 12.795], [0.24, 1.182, 12.779], [0.448, 6.343, 12.725], [0.011, 7.869, 13.252], [-5.027, 7.946, 13.289], [0.148, 2.795, 13.198], [-1.689, 8.106, 13.3], [-6.73, 8.159, 13.194], [-1.566, 3.126, 13.459], [-4.086, 9.182, 15.453], [-3.121, 11.822, 15.096], [-6.078, 11.699, 15.101], [-8.91, 11.639, 15.302], [-2.146, 14.315, 15.11], [-5.137, 14.372, 15.384], [-7.957, 14.28, 15.026], [-10.92, 14.337, 15.293], [-6.955, 17.054, 15.05], [-0.066, 11.609, 15.393], [-3.086, 7.822, 17.597], [-2.144, 10.485, 17.6], [-5.087, 10.449, 17.572], [-7.965, 10.432, 17.608], [-1.174, 13.048, 17.572], [-4.073, 13.012, 17.525], [-7.002, 13.029, 17.546], [-9.889, 13.026, 17.554], [-6.042, 15.66, 17.575], [-8.891, 15.615, 17.581], [-4.083, 9.131, 19.971], [-3.114, 11.737, 19.971], [-6.02, 11.737, 19.971], [-8.928, 11.737, 19.971], [-2.145, 14.343, 19.971], [-5.052, 14.343, 19.971], [-7.958, 14.343, 19.971], [-10.866, 14.343, 19.971], [-6.99, 16.949, 19.971], [-0.207, 11.737, 19.971], [-3.114, 7.828, 22.301], [-2.145, 10.434, 22.301], [-5.052, 10.434, 22.301], [-7.958, 10.434, 22.301], [-1.176, 13.04, 22.301], [-4.082, 13.04, 22.301], [-6.99, 13.04, 22.301], [-9.896, 13.04, 22.301], [-6.02, 15.646, 22.301], [-8.928, 15.646, 22.301]]}, "structure_relaxed_by_DFT": {"cell_angstrom": [[4.845, 5.212, 0.0], [-9.69, 5.212, 0.0], [0.0, 0.0, 27.801]], "elements": ["N", "N", "N", "Si", "Si", "Si", "O", "O", "O", "N", "N", "N", "Si", "Si", "Si", "Si", "Si", "Si", "N", "N", "N", "O", "O", "O", "Si", "Si", "Si", "N", "N", "N", "N", "N", "N", "Si", "Si", "Si", "O", "O", "O", "N", "N", "N", "Si", "Si", "Si", "Si", "Si", "Si", "N", "N", "N", "O", "O", "O", "Si", "Si", "Si", "N", "N", "N", "Nb", "Nb", "Nb", "Nb", "Nb", "Nb", "Nb", "Nb", "Nb", "Nb", "Nb", "Nb", "Nb", "Nb", "Nb", "Nb", "Nb", "Nb", "Nb", "Nb", "Nb", "Nb", "Nb", "Nb", "Nb", "Nb", "Nb", "Nb", "Nb", "Nb", "Nb", "Nb", "Nb", "Nb", "Nb", "Nb", "Nb", "Nb", "Nb", "Nb"], "positions_angstrom": [[-4.111, 8.707, 5.5], [0.734, 3.495, 5.5], [-4.111, 3.495, 5.5], [-2.609, 9.068, 5.913], [2.236, 3.856, 5.913], [-2.609, 3.856, 5.913], [-2.027, 5.338, 6.029], [-6.872, 5.338, 6.029], [2.818, 5.338, 6.029], [-1.66, 7.904, 6.653], [-6.505, 7.904, 6.653], [-1.66, 2.692, 6.653], [-4.81, 2.925, 6.9], [-4.81, 8.137, 6.9], [0.035, 2.925, 6.9], [-2.415, 6.454, 7.186], [-7.26, 6.454, 7.186], [2.43, 6.454, 7.186], [-4.095, 6.64, 7.472], [0.75, 1.427, 7.472], [0.75, 6.64, 7.472], [-4.623, 9.217, 8.137], [0.222, 4.005, 8.137], [-4.623, 4.005, 8.137], [-0.002, 5.551, 8.589], [-4.847, 5.551, 8.589], [-0.002, 0.339, 8.589], [-1.678, 5.931, 8.65], [-6.523, 5.931, 8.65], [3.167, 5.931, 8.65], [-4.114, 5.739, 10.138], [-8.944, 5.719, 10.135], [0.748, 5.822, 10.114], [-2.44, 6.125, 10.2], [-7.264, 6.077, 10.195], [2.435, 6.152, 10.206], [-2.227, 7.655, 10.688], [-6.981, 7.62, 10.596], [-2.09, 2.414, 10.817], [-6.536, 4.989, 11.338], [3.163, 5.004, 11.277], [-1.672, 5.063, 11.338], [0.019, 5.257, 11.559], [-4.852, 5.23, 11.611], [-4.855, 10.426, 11.594], [-2.449, 8.728, 11.902], [2.394, 3.525, 11.729], [-2.353, 3.578, 11.939], [-4.132, 8.999, 12.208], [0.705, 3.742, 11.922], [-4.053, 3.797, 12.144], [-4.601, 6.38, 12.756], [0.276, 1.166, 12.728], [0.411, 6.347, 12.736], [0.028, 7.903, 13.252], [-4.999, 7.918, 13.291], [0.106, 2.75, 13.198], [-1.676, 8.125, 13.311], [-6.699, 8.165, 13.212], [-1.593, 3.144, 13.465], [-4.056, 9.22, 15.426], [-3.1, 11.847, 15.118], [-6.07, 11.692, 15.195], [-8.918, 11.606, 15.266], [-2.13, 14.331, 15.133], [-5.098, 14.41, 15.347], [-7.98, 14.255, 15.154], [-10.88, 14.375, 15.301], [-6.92, 17.057, 15.084], [-0.03, 11.59, 15.414], [-3.058, 7.85, 17.566], [-2.117, 10.492, 17.591], [-5.054, 10.444, 17.578], [-7.943, 10.436, 17.602], [-1.152, 13.052, 17.552], [-4.061, 13.043, 17.528], [-6.998, 13.027, 17.54], [-9.879, 13.032, 17.561], [-6.018, 15.658, 17.587], [-8.876, 15.628, 17.602], [-4.061, 9.137, 19.914], [-3.092, 11.743, 19.914], [-5.999, 11.743, 19.914], [-8.906, 11.743, 19.914], [-2.123, 14.35, 19.914], [-5.03, 14.35, 19.914], [-7.937, 14.35, 19.914], [-10.844, 14.35, 19.914], [-6.968, 16.956, 19.914], [-0.185, 11.743, 19.914], [-3.092, 7.834, 22.244], [-2.123, 10.44, 22.244], [-5.03, 10.44, 22.244], [-7.937, 10.44, 22.244], [-1.154, 13.046, 22.244], [-4.061, 13.046, 22.244], [-6.968, 13.046, 22.244], [-9.875, 13.046, 22.244], [-5.999, 15.652, 22.244], [-8.906, 15.652, 22.244]]}, "notes_on_the_results": {"warnings": ["By PET-MAD's energies of known phases, these two would react, by 0.41 eV an atom. This is their contact before any new phase has grown."]}, "run_times": ["search of a film's placings with PET-MAD (100 atoms): 54 s on 16 vCPUs (AMD EPYC).", "r²SCAN+rVV10 relaxation of a slab, 5 runs (40 to 100 atoms): 75 to 356 s each on 16 vCPUs (Intel Xeon).", "r²SCAN+rVV10 levels of a slab (100 atoms): 77 s on 16 vCPUs (AMD EPYC)."]}